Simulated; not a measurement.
{"compound": "Tm(C2H12B2N)3(thf)", "formula": "C10H44B6N3OTm", "g_per_mol": 456.3, "ligands_with_charges_guessed_from_their_bond_lengths": {"C2H12B2N": "[BH3-][N+]([BH3-])(C)C, bound 1 by 2 B and 3 H, 2 by 2 B and 4 H", "thf": "C1CCOC1, bound by 1 O"}, "crystal": "The start is a measured structure (at 193 K, Scott R. Daly et al., 2012, doi:10.1021/ic201852j; COD 4329587). As it's used here, it's in P2_1/c and is made of molecules, with 4 C10H44B6N3OTm in a primitive cell.", "method": "Plane-wave PAW DFT in VASP 6.6.1, at 520 eV, without spin–orbit coupling. rev-vdW-DF2 relaxed the crystal, with its cell and in its starting symmetry unless a mode at Γ proved clearly unstable, and the free molecule. r²SCAN-D4, r²SCAN+rVV10 and, in all but the dearest crystals, PBE0-D4 are single points on those structures. The compound is taken to stay this crystal and to evaporate whole: melting, other crystal forms, the loss of a ligand and decomposition weren't calculated, so a value doesn't show that it can be sublimed. Each molecule is in a cube that keeps it over 9 Å from its images, with a dipole correction. The crystal's k-mesh is 2×2×1 for its energies, in a primitive cell of 10.4×10.7×19.0 Å, and repeats over at least 10.5 Å for its relaxation. PBE0's exact exchange is cut off at 7 Å in both phases. No larger or smaller molecule was tried in the vapour. Every method shares rev-vdW-DF2's harmonic vibrations. The crystal has no thermal expansion or disorder, which overstates the entropy of sublimation and the pressure. The gas is ideal, with one conformer and any mirror image. Above its melting point the real pressure is the liquid's, which is lower. The vibrations come from finite differences, of 0.007 Å in the gas and 0.007 Å in the crystal, in a cell of 260 atoms at one k-point, with Phonopy and no dipole–dipole correction. Imaginary modes count as real, and none as under 8 cm⁻¹. By our own approximation, each group that can turn has a weak further spring, so that its entropy tends to a free rotor's and doesn't grow without limit.", "known_errors": ["In a check against measurements, rev-vdW-DF2 met our marks for enthalpies and temperatures, but missed our mark for changes between like compounds. They're mostly halides, carbonyls, cyclopentadienyls and β-diketonates, with no amide or alkoxide. Some vibrations, single points and gases' shapes were redone after its first scores.", "On 69 measured crystals the enthalpy's mean error was 13% in rev-vdW-DF2, 13% in r²SCAN-D4, 19% in r²SCAN+rVV10 and 11% in PBE0-D4, with biases of +8%, +3%, +17% and +3%. Part of that is the measurements', as two of one compound differ by 13% on average, in the 39 that have several. In rev-vdW-DF2 the change between 92 like pairs was off by 14 kJ/mol (81% of its mean size), with the right sign in 40 of the 53 changes of 10 kJ/mol or more.", "On 29, the kelvins at which a measured pressure is reached were off by 8%, 12%, 8% and 12%, in that order of methods, and the pressures by a mean 1.0, 1.6, 1.0 and 1.7 powers of ten. For the 16 metal-organics, hypothetical packings included, log10 of the calculated pressure over the measured one averaged +1.2, +1.9, +0.1 and +2.4, and 9 M(acac)3's entropies of sublimation were 12 to 20% too high, which r²SCAN+rVV10's high enthalpies offset.", "Hypothetical packings were off by 24% in 25 enthalpies and 15% in 6 temperatures, in rev-vdW-DF2. The worst temperature, ZrBr4's, was off by -44%.", "A second DFT program, our DFT code, repeated 44 early crystals' static energies on the same structures. It differed by a mean 1.5% in r²SCAN+rVV10, but was always lower in rev-vdW-DF2: by 4 to 7% for compounds with carbon, and by up to 18% for halides.", "In small crystals, 680 eV (six tested) or finer grids (five) moved the static energies by 0.6% at most. Another 3 Å on the least vacuum and the mesh's least repeat (eleven) moved them by up to 0.3%, or 2% in SbI3. A larger cell for the vibrations moved six crystals' entropies by up to 1.6%, and their lowest optical modes by up to 7%, but in 39 whose first cell had forces of over 0.04 eV/Å it moved the entropy by up to 6%, and in 17 of those a low mode by 10 to 58%. ", "For a random 30 early molecules of over 35 atoms, a longer search of the gas's shapes, from another seed, gained at most 0.6 kJ/mol (0.3% of the static energy). "], "spin": {"net_unpaired_electrons": "0", "about": "No other spin of the crystal's own molecule was calculated. The 4f shell of Tm is held in the core, and isn't counted."}, "sublimation": [{"change": "Tm(C2H12B2N)3(thf), crystal → Tm(C2H12B2N)3(thf), gas", "static_energy_kJ_per_mol": {"rev-vdW-DF2": 159.0, "r²SCAN-D4": 131.7, "r²SCAN+rVV10": 153.5, "PBE0-D4": 127.5, "range": "31.5 kJ/mol, 22% of their mean size"}, "enthalpy_at_298_K_kJ_per_mol": {"rev-vdW-DF2": 156.0, "r²SCAN-D4": 128.7, "r²SCAN+rVV10": 150.5, "PBE0-D4": 124.5, "range": "31.5 kJ/mol, 23% of their mean size"}, "entropy_at_298_K_and_1_bar_J_per_mol_K": 247, "zero_point_change_kJ_per_mol": -1.8}], "vapour_pressure_over_the_crystal": {"°C": [25, 200, 250, 300], "log10_Pa": {"r²SCAN-D4": [-4.6, 5.0, 6.1], "r²SCAN+rVV10": [-8.4, 1.2, 2.8, 4.1], "PBE0-D4": [-3.9, 4.1, 5.4, 6.4]}, "K_at_which_it_is_133_Pa_(1_Torr)": {"rev-vdW-DF2": 519, "r²SCAN-D4": 427, "r²SCAN+rVV10": 500, "PBE0-D4": 413, "range": "106 K, 23% of their mean size"}}, "parts_of_the_first_static_energy_kJ_per_mol": {"parting_the_rigid_molecules_in_rev-vdW-DF2": 165.8, "their_relaxing_in_the_gas_in_rev-vdW-DF2": -6.7, "the_D4_term_of_r²SCAN-D4": 83.7, "the_D4_term_of_PBE0-D4": 131.9}, "in_rev-vdW-DF2": {"mean_bonds_Å": {"measured": {"Tm–O": 2.343, "Tm–B": 2.826}, "relaxed_crystal": {"Tm–O": 2.334, "Tm–B": 2.799}, "gas": {"Tm–O": 2.371, "Tm–B": 2.785}}, "crystal": {"density_g_per_cm3": 1.427, "short_contacts_between_molecules_Å": {"H···H": 2.18, "C···H": 2.81, "B···H": 2.97}, "lowest_optical_modes_at_Γ_cm-1": "28 29 30 33 37 37 42 42 43 46 48 50", "space_group": "P2_1/c", "hall_symbol": "-P 2ybc", "cell_Å_and_degrees": [10.443, 10.745, 19.026, 90.0, 95.987, 90.0], "fractional_sites": "Tm 0.2554 0.8448 0.6115; O 0.2015 0.0269 0.5483; N 0.2743 0.6352 0.4711; N 0.5222 0.9580 0.7065; N 0.0098 0.7614 0.7005; C 0.2842 0.0847 0.4989; C 0.1207 0.1249 0.5758; C 0.2907 0.2206 0.5202; C 0.1535 0.2448 0.5389; C 0.3523 0.6137 0.4112; C 0.1595 0.5531 0.4619; C 0.5905 0.9092 0.7734; C 0.5931 0.0683 0.6836; C 0.0239 0.7810 0.7782; C 0.8833 0.7019 0.6795; B 0.3601 0.6050 0.5436; B 0.2304 0.7747 0.4739; B 0.3790 0.9938 0.7181; B 0.5127 0.8550 0.6471; B 0.1213 0.6749 0.6787; B 0.0211 0.8900 0.6609; H 0.3774 0.0365 0.5049; H 0.2375 0.0707 0.4448; H 0.1475 0.1299 0.6333; H 0.0197 0.0961 0.5650; H 0.3606 0.2341 0.5672; H 0.3205 0.2801 0.4779; H 0.1474 0.3265 0.5733; H 0.0867 0.2590 0.4907; H 0.3893 0.5177 0.4128; H 0.4347 0.6778 0.4163; H 0.2936 0.6306 0.3606; H 0.0961 0.5800 0.4143; H 0.1909 0.4563 0.4568; H 0.1063 0.5611 0.5086; H 0.6905 0.8852 0.7653; H 0.5408 0.8251 0.7892; H 0.5909 0.9799 0.8153; H 0.5959 0.1411 0.7244; H 0.5434 0.1039 0.6338; H 0.6923 0.0422 0.6749; H 0.9450 0.8403 0.7932; H 0.1162 0.8278 0.7935; H 0.0237 0.6905 0.8053; H 0.8779 0.6115 0.7064; H 0.8727 0.6873 0.6221; H 0.8048 0.7626 0.6933; H 0.4659 0.6512 0.5422; H 0.3626 0.4933 0.5549; H 0.1908 0.8170 0.4164; H 0.3724 0.0719 0.7638; H 0.6163 0.8155 0.6343; H 0.1172 0.5699 0.7018; H 0.9350 0.9619 0.6709; H 0.3048 0.6516 0.5923; H 0.1422 0.7798 0.5130; H 0.3235 0.8363 0.5004; H 0.3240 0.8970 0.7334; H 0.3289 0.0342 0.6609; H 0.4457 0.7688 0.6664; H 0.4576 0.9029 0.5923; H 0.2257 0.7224 0.7026; H 0.1127 0.6743 0.6135; H 0.0226 0.8694 0.5969; H 0.1251 0.9371 0.6846"}, "gas": {"Tm(C2H12B2N)3(thf)": {"search": "The learned potential OrbMol-v2 relaxed 24 shaken starts, with any groups turned, and no other isomer tried. DFT relaxed the shape that it has in the crystal's start, and the potential's lowest. They ended within 0.3 kJ/mol.", "ligand_atoms_at_bonding_distance": "Tm has 6 B and 11 H and 1 O", "dipole_D": 5.32, "symmetry_within_0.3_Å": {"symmetry_number": 1, "is_chiral": true}, "lowest_modes_cm-1": "33 38 49 54 58 66 76 84 89 99 122 133", "structure_Å": "Tm -0.170 0.163 0.106; O 1.237 -1.357 -1.048; N -2.276 -2.114 1.723; N 2.342 1.768 1.711; N -1.876 1.898 -2.161; C 2.072 -2.350 -0.351; C 1.762 -1.154 -2.407; C 3.309 -2.505 -1.222; C 2.736 -2.300 -2.628; C -2.140 -3.233 2.689; C -3.663 -2.104 1.193; C 2.252 3.100 2.361; C 3.699 1.213 1.929; C -1.505 3.299 -2.484; C -3.056 1.505 -2.971; B -1.936 -0.737 2.463; B -1.244 -2.278 0.548; B 2.030 1.894 0.163; B 1.243 0.806 2.318; B -2.220 1.754 -0.621; B -0.669 0.922 -2.467; H 2.277 -1.969 0.659; H 1.488 -3.280 -0.278; H 2.265 -0.172 -2.430; H 0.906 -1.141 -3.092; H 4.046 -1.719 -0.991; H 3.787 -3.485 -1.082; H 3.499 -2.049 -3.378; H 2.202 -3.204 -2.962; H -2.793 -3.052 3.556; H -1.098 -3.281 3.031; H -2.412 -4.183 2.204; H -3.852 -3.021 0.612; H -4.374 -2.036 2.029; H -3.791 -1.228 0.545; H 2.436 3.001 3.441; H 1.245 3.504 2.202; H 2.992 3.781 1.913; H 4.451 1.882 1.485; H 3.764 0.229 1.444; H 3.888 1.096 3.007; H -1.256 3.381 -3.553; H -0.628 3.582 -1.887; H -2.343 3.969 -2.241; H -3.903 2.168 -2.739; H -3.328 0.470 -2.723; H -2.808 1.568 -4.041; H -0.914 -0.884 3.098; H -2.883 -0.363 3.133; H -1.192 -3.407 0.098; H 2.809 2.625 -0.417; H 1.367 0.640 3.511; H -3.188 2.405 -0.292; H -0.352 0.930 -3.640; H -1.793 0.126 1.570; H -1.576 -1.504 -0.363; H -0.137 -1.944 0.994; H 0.882 2.331 0.065; H 2.095 0.755 -0.305; H 0.140 1.306 2.063; H 1.341 -0.291 1.736; H -1.236 2.141 0.033; H -2.412 0.555 -0.415; H -1.002 -0.214 -2.113; H 0.297 1.305 -1.799"}}}, "run_times": ["r²SCAN single point on a molecule, to choose its spin, in VASP (65 atoms): 74 s on 16 vCPUs (Intel Xeon).", "rev-vdW-DF2 relaxation of a crystal and its cell in VASP (260 atoms): 896 s on 32 vCPUs (AMD EPYC).", "rev-vdW-DF2 force constants of a crystal by finite differences in VASP, 10 runs (260 atoms): 2,016 to 4,974 s each on 32 vCPUs (AMD EPYC, Intel Xeon).", "phonons and free energies from the force constants, in Phonopy (260 atoms): 13 s on 4 vCPUs (Intel Xeon).", "single points on a crystal, up to r²SCAN+rVV10, in VASP (260 atoms): 670 s on 32 vCPUs (AMD EPYC).", "single points on a crystal, up to PBE0, in VASP (260 atoms): 2,062 s on 32 vCPUs (Intel Xeon).", "rev-vdW-DF2 single point on a molecule in its crystal's shape, in VASP (65 atoms): 187 s on 16 vCPUs (AMD EPYC).", "a search of a molecule's shapes, with the learned potential OrbMol-v2 (65 atoms): 176 s on 8 vCPUs (AMD EPYC).", "rev-vdW-DF2 relaxation of a molecule in VASP, 2 runs (65 atoms): 1,253 to 1,471 s each on 16 vCPUs (AMD EPYC).", "rev-vdW-DF2 force constants of a molecule by finite differences in VASP, 13 runs (65 atoms): 1,640 to 3,658 s each on 16 vCPUs (AMD EPYC, Intel Xeon).", "single points on a molecule, up to r²SCAN+rVV10, in VASP (65 atoms): 821 s on 16 vCPUs (AMD EPYC).", "single points on a molecule, up to PBE0, in VASP (65 atoms): 626 s on 16 vCPUs (AMD EPYC)."]}